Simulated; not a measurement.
{"formula": "YScCuGa", "space_group": "F-43m", "property": "orbital make-up of the electronic states", "method": {"name": "r²SCAN, with Löwdin's projections of the states", "program": "our DFT code", "known_error": "In our tests on 61 crystals, our DFT code and VASP agreed within 0.05 eV on a centre and 1 point on a share nine times in ten, but another choice of orbitals often changes a share by 10 to 60% of itself, and typically moves a centre by 0.1 eV, or by 0.3 for an early metal's d and 0.7 for a metal's p."}, "notes": ["Our DFT code projects the states on free atoms' orbitals, made orthogonal by Löwdin's method, and our own script averages over energy, so counts and shares are approximate.", "A shell's centre is the mean energy of the middle 80% of its filled states, over all its element's atoms, and its marks are the means around their 10% and 90% points. Its count includes its share of the bonds, so a formally empty shell has one too.", "Energies are from the Fermi level, and states are counted down to −12 eV, or −17 for Y 4d, Sc 3d, Ga 4s and Ga 4p. A shell may have gaps between its marks, so its centre is a mean and needn't be a level. Weight in a distant band can pull a mark far out, and the centre too.", "Densities of states are of both spins, and are converged to about 5%, except beside narrow peaks and in dips. Those at the Fermi level are averaged over about 0.1 eV, so beside a steep edge they take in its tail.", "The rest of the states lies in shells that aren't named, such as most elements' outer s, or in no orbital, as between the atoms. Most metals' empty p shells aren't projected on, so their neighbours' counts and shares take in part of that weight.", "The d shells of Y and Sc are wide enough to take in part of the neighbours' states, so their weight in the filled states and at the Fermi level can be too high."], "structure": {"cell": {"a": 6.834}, "sites": [["Y", "4a", 0, 0, 0], ["Sc", "4b", 0.5, 0.5, 0.5], ["Cu", "4c", 0.25, 0.25, 0.25], ["Ga", "4d", 0.75, 0.75, 0.75]], "relaxed_in": "r²SCAN", "starting_structure": "a calculated one from the Alexandria database"}, "values": {"filled_shells": {"Y 4d": {"electrons_per_atom": 2.3, "centre_eV": -2.25, "lower_mark_eV": -5.3, "upper_mark_eV": -0.4}, "Sc 3d": {"electrons_per_atom": 1.7, "centre_eV": -1.79, "lower_mark_eV": -4.6, "upper_mark_eV": -0.3}, "Cu 3d": {"electrons_per_atom": 9.7, "centre_eV": -3.12, "lower_mark_eV": -3.4, "upper_mark_eV": -2.6}, "Ga 4s": {"electrons_per_atom": 1.2, "centre_eV": -6.53, "lower_mark_eV": -7.5, "upper_mark_eV": -3.6}, "Ga 4p": {"electrons_per_atom": 2.8, "centre_eV": -2.02, "lower_mark_eV": -4.3, "upper_mark_eV": -0.6}}, "states_at_the_fermi_level_per_eV_per_atom": 0.58, "mean_states_per_eV_per_atom_in_ranges_from_the_fermi_level": {"−1.5 to 0 eV": 0.6, "−0.3 to 0 eV": 0.39, "0 to 0.3 eV": 0.85, "0 to 1.5 eV": 0.87}, "shares_at_the_fermi_level_percent": {"Sc 3d": 44, "Y 4d": 34, "Ga 4p": 6, "Cu 3d": 5, "Ga 4s": 1, "the rest": 11}, "states_at_the_fermi_level_per_eV_per_atom_of_its_element": {"Y 4d": 0.79, "Sc 3d": 1.02, "Cu 3d": 0.12, "Ga 4s": 0.016, "Ga 4p": 0.14}}, "ground_state": {"method": "r²SCAN", "program": "our DFT code", "energy_above_hull_meV_per_atom": 61, "magnetic_order": "none"}, "notes_on_the_results": {"notes": ["Within 1.5 eV of the Fermi level the density of states, per eV and atom and averaged over about 0.1 eV, is highest (1.56) at +1.15 eV. Within 1.5 eV of the Fermi level it is lowest (0.33) at +0.75 eV."]}, "run_times": {"this_property": ["Our DFT code, r²SCAN single point with density of states (4 atoms, 9×9×9 k-mesh, 17×17×17 k-mesh for the density of states): 21 s on 4 vCPUs (AMD EPYC)."]}}